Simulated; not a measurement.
{"formula": "SbAs3", "space_group": "Pmm2", "property": "Bader charges", "method": {"name": "r²SCAN, with Bader's analysis of the density", "program": "our DFT code", "known_error": "In our tests on over 100 crystals, our DFT code's and VASP's mean charges of an element differed by 0.01 e in the median, and by about 0.3 e at most, in perchlorates, where our DFT code's match a calculation with all the electrons."}, "notes": ["Sites are numbered by element in the order of the structure's list, and are given only where an element's atoms differ by 0.05 e or more.", "A Bader charge is not an oxidation state: in a salt it's usually smaller, and in an alloy it also counts how the atoms share the space.", "Our own script averages the atoms' charges, and gives any maximum of the density on a bond between two like atoms of a non-metal or metalloid to those atoms.", "Electrons between the atoms, as in an electride, count as an atom's unless the density has a maximum there.", "The values leave out spin–orbit coupling."], "caution": "The crystal's structure or ground state is in some doubt; see the notes after the results.", "structure": {"cell": {"a": 3.829, "b": 5.694, "c": 4.47}, "sites": [["Sb", "1a", 0, 0, 0], ["As", "1b", 0, 0.5, 0.1276], ["As", "1c", 0.5, 0, 0.5926], ["As", "1d", 0.5, 0.5, 0.4913]], "relaxed_in": "r²SCAN", "starting_structure": "a calculated one from the Alexandria database"}, "values": {"mean_charges_e": {"Sb": 0.45, "As": -0.15}, "charges_of_unlike_sites_e": {"As1": -0.15, "As2": -0.31, "As3": 0.01}, "mean_basin_volumes_Å3": {"Sb": 25.6, "As": 24.0}}, "ground_state": {"method": "r²SCAN", "program": "our DFT code", "energy_above_hull_meV_per_atom": 50, "magnetic_order": "none"}, "notes_on_the_results": {"notes": ["The remaining notes are on the crystal's structure and ground state.", "Another structure of this formula, one from Alexandria in space group R-3m, whose strongest bonds, judged by their lengths, form layers, lies 33 meV per atom below the crystal."]}, "run_times": {"this_property": ["Our DFT code, r²SCAN single point with Bader charges (4 atoms, 2,268 k-points): 80 s on 4 vCPUs (Intel Xeon)."]}}